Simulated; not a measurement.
{"formula": "Fe3PtN", "space_group": "Pm-3m", "property": "surface energy and work function", "of": {"face": "(1 0 0)", "terminations": ["FePt, with Fe2N at 1.92 Å beneath it as cut", "Fe2N, with FePt at 1.92 Å beneath it as cut"]}, "method": {"name": "r²SCAN on a slab", "program": "dft", "known_error": "In our r²SCAN tests on four faces of Fe and Ni, work functions were 0.25 to 1.0 eV too low, and Fe's mean surface energy matched measurement; other magnets' are untested."}, "notes": ["The slab was started in the crystal's magnetic order, and no other was tried at the face.", "The surface stress is rough: in our test on one face of a metal, it went from 0.8 to 1.9 N/m with the mesh and the thickness.", "The moments are sizes, for each element's outermost atoms, however deep those lie. Each is within a sphere whose radius is about 0.4 of its atom's shortest bond, so a change in that bond at the face changes the value by that alone.", "The cut breaks 27.0 Fe–Fe (2.72 Å), 27.0 Fe–Pt (2.72 Å) and 6.8 Fe–N (1.92 Å) bonds per nm², for the two new faces together.", "The slab's two sides differ, so its energy and stress are their means, and any pair of numbers is in the order of the terminations.", "The slab is bare and stoichiometric. A learned potential (PET-OMat) chose its cut and starting positions, from which r²SCAN relaxed it, with its middle held. A reconstruction may have been missed, and no other thickness was tried.", "The values leave out spin–orbit coupling.", "The remaining notes are on the crystal's structure and ground state.", "r²SCAN can give a metal moments that are too large, or that the real one lacks, and can choose the wrong order."], "values": {"mean_surface_energy_J_per_m2": 1.78, "work_function_eV": [4.82, 4.14], "mean_tensile_surface_stress_averaged_over_directions_N_per_m": 2.5, "outer_atoms_move_out_from_slab_middle_A": [{"Fe": 0.12, "Pt": -0.1}, {"Fe": -0.1, "N": 0.13}], "moment_within_spheres_of_topmost_atoms_μB": [{"Fe": 3.27, "Pt": 0.45}, {"Fe": 2.85, "Pt": 0.5}], "their_moment_within_spheres_in_the_crystal_μB": [{"Fe": 2.66, "Pt": 0.43}, {"Fe": 2.66, "Pt": 0.43}]}, "structure": {"cell": {"a": 3.847}, "sites": [["Fe", "3c", 0, 0.5, 0.5], ["Pt", "1a", 0, 0, 0], ["N", "1b", 0.5, 0.5, 0.5]], "relaxed_in": "r²SCAN", "starting_structure": "a calculated one from the Materials Project", "slab": {"atoms": 15, "thickness_A": 11.5, "surface_cell": {"a": 3.85, "b": 3.85, "gamma": 90.0}}}, "ground_state": {"method": "r²SCAN", "program": "dft", "energy_above_hull_meV_per_atom": 0, "magnetic_order": "ferromagnetic"}, "run_times": {"this_property": ["The learned potential PET-OMat, first guess at the structure, which DFT may not use (5 atoms): 7 s on 4 vCPUs (Intel Xeon).", "The learned potential PET-OMat, screening and relaxations of candidate slabs, 3 runs (at most 96 atoms): from 32 s (1 face) to 2.1 min (7 faces) on 16 vCPUs, summing to 3.2 min.", "r²SCAN relaxation in a fixed cell, 5 runs (spin-polarised, cell with vacuum): from 33 s (15 atoms, 100 k-points, 5 steps) to 2.5 min (50 atoms, 28 k-points, 6 steps) on 16 vCPUs (AMD EPYC), summing to 6.4 min.", "r²SCAN single point, 7 runs (spin-polarised): from 23 s (15 atoms, 225 k-points, cell with vacuum) to 2.9 min (50 atoms, 60 k-points, cell with vacuum) on 16 vCPUs (AMD EPYC), summing to 8.8 min.", "r²SCAN single point, 3 runs (5 atoms, spin-polarised): from 24 s (3,825 k-points) to 75 s (3,600 k-points) on 4 vCPUs, summing to 2.2 min.", "Together these used 5.1 vCPU-hours.", "These runs were for 5 cuts of its faces together."]}}